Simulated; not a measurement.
{"formula": "PtCu5Zn4", "space_group": "C2/m", "property": "plasma frequency and Fermi velocity", "method": {"name": "r²SCAN", "program": "The DFT code and BoltzTraP2 26.3.1", "known_error": "In our tests on 28 metals, its plasma frequencies missed the measured ones by 13% in the median and were mostly too high, most of all in the magnets Fe and FeSn, at 1.7 and 2.6 times the measured."}, "notes": ["BoltzTraP2 interpolated the bands from 3455 irreducible k-points. The sums over the Fermi surface are at 300 K, without spin–orbit coupling. The plasma frequency is Drude's, unscreened. All electrons are taken to have one mean free path λ, which isn't calculated. Correlations that make electrons heavier are left out."], "values": {"plasma_frequency_eV": 6.94, "rms_fermi_velocity_1e5_m_per_s": 8.85, "resistivity_times_mean_free_path_1e-16_ohm_m2": 9.52, "lowest_plasma_frequency_eV": 6.64, "highest_plasma_frequency_eV": 7.17, "resistivity_times_mean_free_path_along_best_axis_1e-16_ohm_m2": 8.92, "resistivity_times_mean_free_path_along_worst_axis_1e-16_ohm_m2": 10.1}, "structure": {"cell": {"a": 13.401, "b": 3.736, "c": 5.214, "beta": 103.94}, "sites": [["Pt", "2a", 0, 0, 0], ["Cu", "2c", 0, 0, 0.5], ["Cu", "4i", 0.2003, 0, 0.6006], ["Cu", "4i", 0.3959, 0, 0.2027], ["Zn", "4i", 0.2007, 0, 0.1008], ["Zn", "4i", 0.4018, 0, 0.6898]], "relaxed_in": "r²SCAN", "starting_structure": "a calculated one from the Alexandria database"}, "ground_state": {"method": "r²SCAN", "program": "dft", "energy_above_hull_meV_per_atom": 23, "magnetic_order": "none"}, "notes_on_the_results": {"notes": ["The plasma frequency is 7.17 eV along b, 6.99 at 32° from the normal to the ab plane and 6.64 at 13° from [10−1], with a root mean square of 6.94. On their own k-mesh, these sums have 0.30 states per eV and atom at the Fermi level.", "The resistivity times λ is 8.92 × 10⁻¹⁶ Ω m² along b, 9.64 at 17° from the normal to the ab plane and 10.1 at 17° from a, with a harmonic mean of 9.52."]}, "run_times": {"this_property": ["r²SCAN single point with band energies, 11 runs (10 atoms, 405 k-points): from 17 s (bands at 176 k-points) to 53 s (bands at 320 k-points) on 16 vCPUs (Intel Xeon), summing to 5.2 min.", "BoltzTraP2, band interpolation and Boltzmann transport, 3 runs (10 atoms): from 14 s (6 bands, 432 irreducible k-points) to 16 s (6 bands, 1,318 irreducible k-points) on 4 vCPUs (Intel Xeon), summing to 45 s.", "BoltzTraP2, band interpolation and Boltzmann transport (10 atoms, 6 bands, 3,455 irreducible k-points): 40 s on 32 vCPUs (AMD EPYC).", "Together these used 1.8 vCPU-hours."]}}